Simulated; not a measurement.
{"formula": "CaTi4O8", "space_group": "C2/m", "property": "band gap", "method": {"name": "HSE06, without phonons or spin–orbit coupling", "program": "dft", "known_error": "In our tests on seven magnetic oxides of Ti or V, HSE06's gap was 0.9 to 2.2 eV wider than the measured one."}, "notes": ["The least direct gap is taken within one spin.", "HSE06 can hold up moments and open a false gap in a compound that is really a metal, as many with one d electron or a mixed valence are.", "Coordinates of k are in the reciprocal axes of the conventional cell.", "The remaining notes are on the crystal's structure and ground state.", "r²SCAN+U can choose the wrong magnetic order, or give one to a crystal that really has none.", "A U can give moments to a compound with one d electron that really has none, as it does the metal SrVO₃, and VO₂, whose ions really pair.", "With a U, an order of the d orbitals can distort a crystal far more than it really does."], "caution": "The crystal's structure or ground state is in some doubt; see the notes after the results.", "structure": {"cell": {"a": 10.417, "b": 5.969, "c": 6.511, "beta": 121.31}, "sites": [["Ca", "2a", 0, 0, 0], ["Ti", "2c", 0, 0, 0.5], ["Ti", "2d", 0, 0.5, 0.5], ["Ti", "4f", 0.25, 0.25, 0.5], ["O", "4i", 0.2237, 0, 0.673], ["O", "4i", 0.2629, 0, 0.3102], ["O", "8j", 0.0298, 0.2493, 0.3112]], "relaxed_in": "r²SCAN+U (U = 1.4 eV on Ti)", "starting_structure": "a calculated one from the Materials Project"}, "values": {"band_gap_eV": 1.15, "gap_type": "between opposite spins", "valence_top_at": "zone-boundary point k = (0.5, 0.5, −0.5)", "conduction_bottom_at": "Γ", "least_direct_gap_eV": 1.53, "least_direct_gap_at": "zone-boundary point k = (1, 0, −0.5)", "sizes_of_the_largest_moments_within_atomic_spheres_μB": {"Ti": 0.69}}, "ground_state": {"method": "r²SCAN+U", "program": "dft", "energy_above_hull_meV_per_atom": 94, "band_gap_eV": 0.61, "magnetic_order": "ferromagnetic", "kind_of_order_is_decided_in_this_method": false}, "notes_on_the_results": {"notes": ["The valence top is in the majority spin, and the conduction bottom in the other.", "The remaining notes are on the crystal's structure and ground state.", "The crystal's relaxation began in space group R-3m with 13 atoms in the primitive cell, and didn't keep that symmetry.", "The magnetic order is undecided, since the lowest states are too close to rank with confidence."]}, "run_times": {"this_property": ["HSE06 single point with band energies (13 atoms, 48 k-points, bands at 5 k-points, spin-polarised): 42 s on 16 vCPUs (AMD EPYC)."]}}